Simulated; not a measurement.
{"formula": "LaNpN3", "space_group": "Imma", "property": "Bader charges", "method": {"name": "r²SCAN, with Bader's analysis of the density", "program": "our DFT code", "known_error": "In our tests on over 100 crystals, our DFT code's and VASP's mean charges of an element differed by 0.01 e in the median, and by about 0.3 e at most, in perchlorates, where our DFT code's match a calculation with all the electrons."}, "notes": ["A Bader charge is not an oxidation state: in a salt it's usually smaller, and in an alloy it also counts how the atoms share the space.", "Our own script averages the atoms' charges, and gives any maximum of the density on a bond between two like atoms of a non-metal or metalloid to those atoms.", "The values leave out spin–orbit coupling.", "The remaining notes are on the crystal's structure and ground state.", "A partly filled 5f shell has several states in r²SCAN, and a calculation can end in one that is up to 0.1 eV per atom above the lowest, with another gap and another ranking of the magnetic orders.", "The ground state's moments on neptunium are the spins alone, without the orbital moments that spin–orbit coupling brings. The real moments on neptunium, and their order, may be quite different, or they may vanish.", "r²SCAN puts the filled 5f levels of neptunium too high and the empty ones too low, so the real gap may be much wider than r²SCAN's.", "With spin–orbit coupling a gap in r²SCAN is usually too narrow, so it needn't be nearer the real one than the gap without.", "r²SCAN can choose the wrong magnetic order, or give one to a crystal that really has none."], "caution": "The crystal's structure or ground state is in some doubt; see the notes after the results.", "values": {"mean_charges_e": {"La": 1.98, "Np": 2.34, "N": -1.44}, "mean_basin_volumes_Å3": {"La": 19.2, "Np": 14.3, "N": 13.5}}, "structure": {"cell": {"a": 5.905, "b": 8.388, "c": 5.991}, "sites": [["La", "4e", 0, 0.25, 0.4898], ["Np", "4a", 0, 0, 0], ["N", "4e", 0, 0.25, 0.9077], ["N", "8g", 0.25, 0.0516, 0.25]], "relaxed_in": "r²SCAN", "starting_structure": "a calculated one, made by putting other elements into a structure from the Materials Project or the Crystallography Open Database and relaxing it with the learned potential PET-OMat"}, "ground_state": {"method": "r²SCAN", "program": "our DFT code", "energy_above_hull_meV_per_atom": 8, "magnetic_order": "antiferromagnetic"}, "notes_on_the_results": {"notes": ["The remaining notes are on the crystal's structure and ground state.", "The crystal lies 8 meV per atom above another structure of this formula, one built by analogy with a form of LaUN₃, in space group Pnma."]}, "run_times": {"this_property": ["Our DFT code, r²SCAN single point with Bader charges (10 atoms, 300 k-points, spin-polarised): 56 s on 16 vCPUs (Intel Xeon)."]}}